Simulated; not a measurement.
{"fragment": "Al(CH3)", "formula": "AlCH3", "face": "Mo(110)", "about": "Part of a network of reactions for the thermal atomic layer deposition of Mo on itself. The slab was cut from the crystal at rev-vdW-DF2's lattice (a = 3.149 Å), and is 6.7 Å thick, with its lowest 50% of atoms held. In rev-vdW-DF2's tests of this slab with Cl, CO and an adatom, a finer k-mesh than the energies' moved an energy of adsorption by up to 0.03 eV (1.5%), a wider cell (where the site was the same) by 0.02 eV (0.8%), and more held layers by 0.02 eV (0.9%), where the percentages are of those energies' mean size. ", "method": "Plane-wave PAW DFT. rev-vdW-DF2 made the structures and vibrations, from starts that learned potentials proposed, and r²SCAN+rVV10, optB88-vdW and RPBE are single points on those structures. optB88-vdW is close kin to rev-vdW-DF2, so their agreement shows little, and RPBE has no dispersion, so it binds large fragments too weakly. A star marks what is adsorbed. Each fragment is alone in its cell on a clean face, where a film that grows is crowded and rough. Energies are electronic, with no zero-point energy unless they say so. The slab is Mo64, with its lowest 32 atoms held, in a cell of 1.12 nm² by 25 Å, with a dipole correction. Its k-mesh is 2×2 shifted for structures and 3×3 for energies, which are extrapolated from a Gaussian smearing of 0.2 eV. Each energy had a search for lower electronic states. rev-vdW-DF2's also tested for a magnet, and the other methods have spin only where it found one. Free molecules and solids were relaxed in rev-vdW-DF2 too, in cells and meshes of their own, and each method has one cutoff for them and the slab. Atoms count as bonded within 1.22 times the sum of their covalent radii plus 0.1 Å, and hollows of different stacking aren't told apart. Wavenumbers are with the slab held still, so by the reduced mass the stretch of a bond to one of its atoms is too low, by up to about half where that atom is much the lighter.", "search": "The learned potential PET-MAD relaxed 40 starts, which were made by docking it at random sites. It then tried 16 changes to the lowest. Another learned potential relaxed 96 more starts. DFT relaxed 3 of the proposed structures.", "known_errors": ["Against 9 binding energies of H, O and small molecules on Ru, Rh and Ir, derived from measurements, the mean absolute error was 0.33 eV (29% of the mean size) in rev-vdW-DF2, 0.49 (43%) in r²SCAN+rVV10, 0.33 (29%) in optB88-vdW and 0.29 (25%) in RPBE. In rev-vdW-DF2, all of them were too strong. RPBE's error is mostly that of NH₃ and two alkanes, which it binds too weakly or not at all. In rev-vdW-DF2, 7 differences between them of over 0.2 eV (0.61 on average) were 25% off, and 100% had the right sign. So rev-vdW-DF2 missed our pass mark (0.2 eV and 25%, with differences under 50% off and 85% right in sign). Trends between faces are barely tested. No measured case had a halogen, a precursor or a large ligand, or was on Mo or a compound.", "In all 26 whole reactions that were checked against tabulated enthalpies (of metal halides, carbonyls and RuO₄), all four methods put the way from the gaseous precursor to the film too far uphill, by a mean 1.6 to 1.9 eV a molecule (47% to 57% of the mean size). Their spread doesn't show this error, and how it's shared among the steps is unknown.", "A random 75 early fragments were searched again, about three times as hard and from another seed. In rev-vdW-DF2 that found a state over 0.1 eV lower (3% of a mean formation energy) in 6 of them, by at most 0.8 eV. The larger ones among them had had about 50 to 65 starts on PET-MAD, where later ones have 112."], "first_starts_that_became_something_else_on_PET-MAD": {"Al* + CH3*": 1}, "formation_energy_eV": {"reaction": "Al(solid) + CH4(g) → Al(CH3)* + 0.5 H2(g)", "rev-vdW-DF2": -0.63, "r²SCAN+rVV10": -0.65, "optB88-vdW": -0.73, "RPBE": -0.35, "range": "0.38 eV, 64% of their mean size (0.10 eV without RPBE)", "signs": "agree"}, "in_rev-vdW-DF2": {"bonded": "Al to 4 Mo", "bonds_to_the_slab_Å": {"Al1–Mo(s)": [2.65, 2.65, 3.0, 3.0]}, "own_bonds_Å": {"Al1–C2": 1.96, "C2–H3": 1.1, "C2–H4": 1.1, "C2–H5": 1.1}, "bader_charge_e": 0.49, "bader_charges_e": {"Al1": 1.19, "C2": -0.73, "H3": 0.01, "H4": 0.01, "H5": 0.01}, "work_function_eV": {"clean": 4.84, "with_it": 4.76}, "d_band_centre_of_the_bonded_atoms_when_clean_eV": -0.21, "largest_move_of_a_slab_atom_Å": 0.06, "wavenumbers_cm-1": "47 60 64 103 147 222 616 622 628 1156 1392 1392 2935 3016 3018", "poses_and_their_eV_above_it_on_the_structures_mesh": [["Al to 4 Mo", 0.0], ["Al to 4 Mo; C to 2 Mo; H to 1 Mo", 0.7]], "structure_Å": "Al1 0.00 0.00 2.09; C2 0.01 0.00 4.06; H3 0.54 -0.89 4.44; H4 -1.02 -0.01 4.45; H5 0.52 0.90 4.44; Mo(s) 1.79 -1.27 0.06; Mo(s) 0.93 1.32 -0.01; Mo(s) -0.93 -1.31 -0.01; Mo(s) -1.80 1.27 0.06"}, "run_times": ["a search for a fragment's poses with the learned potential PET-MAD (69 atoms): 103 s on 16 vCPUs (AMD EPYC).", "relaxations with a learned potential, and not DFT (69 atoms): 11 s on one shared H100.", "rev-vdW-DF2 relaxation of a slab, 4 runs (64 to 69 atoms): 29 to 191 s each on 16 vCPUs (AMD EPYC, Intel Xeon).", "rev-vdW-DF2 single point on a slab, with a search for lower electronic states, 3 runs (64 to 69 atoms): 20 to 413 s each on 16 vCPUs (AMD EPYC).", "r²SCAN+rVV10 single point on a slab, with a search for lower electronic states, 2 runs (64 to 69 atoms): 166 to 231 s each on 16 vCPUs (AMD EPYC).", "optB88-vdW single point on a slab, with a search for lower electronic states, 2 runs (64 to 69 atoms): 41 to 138 s each on 16 vCPUs (AMD EPYC, Intel Xeon).", "RPBE single point on a slab, with a search for lower electronic states, 2 runs (64 to 69 atoms): 45 to 143 s each on 16 vCPUs (AMD EPYC, Intel Xeon).", "rev-vdW-DF2 force constants of an adsorbate by finite differences in the DFT code (69 atoms): 655 s on 16 vCPUs (Intel Xeon)."]}